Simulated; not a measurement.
{"title": "On HfF₄(-111), one Hf atom takes 4 Cl in exchange for the surface's halide", "sort": "ligand exchange", "process": "A model of a step in thermal atomic layer etching. Materials and reagents are varied systematically, so this pair needn't be a known or workable etch.", "surface": "HfF₄(-111). The reacting atom is one of the top Hf atoms, chosen for its low coordination. It starts with 6 F as neighbours, of which 2 F are terminal.", "notation": "Each energy is that of its equation's right side less the left, so it's negative where energy is released. What isn't in square brackets is a gas.", "series": [{"series": "On fluorides and fluorinated surfaces, a metal atom takes 4 Cl in exchange for the surface's halide", "what_changes": "the surface", "here": "HfF₄(-111)"}, {"series": "On surfaces of HfF₄, a metal atom takes 4 Cl in exchange for the surface's halide", "what_changes": "the face or the site", "here": "HfF₄(-111)"}, {"series": "On HfF₄(-111), one Hf atom takes 4 of an anionic ligand in exchange for the surface's halide", "what_changes": "the ligand", "here": "Cl"}, {"series": "On HfF₄(-111), one Hf atom takes one Cl after another", "what_changes": "their number", "here": 4}, {"series": "On fluorides and fluorinated surfaces, a metal atom takes as many Cl as its valence", "what_changes": "the surface", "here": "HfF₄(-111)"}], "method": {"slab": "The slab was cut from the crystal, at r²SCAN+rVV10's lattice, as a stoichiometric and nonpolar one whose ending the learned potential PET-MAD chose. Both its sides were relaxed in r²SCAN+rVV10 before its lowest atoms were held. For this record DFT relaxed all but the 69 held atoms of the slab's 195 (Hf₃₉F₁₅₆), in a periodic cell of 12.51 by 15.25 Å at 111° (1.78 nm²) that is 35 Å high.", "dft": "Plane-wave PAW DFT in our DFT code, with a cutoff of 570 eV (around which the plane waves fade out), the Γ point alone, Gaussian smearing of 0.02 eV and a dipole correction. Each gas is one molecule in a box, at the same cutoff. Structures were converged on r²SCAN+rVV10's own forces, to 0.03 eV/Å unless a doubt says otherwise, by our optimiser, in which a learned potential only chooses the next point. Each energy is then a single point with a search for lower electronic states, magnetic ones included. The values in HSE06-D3(BJ), rev-vdW-DF2, RPBE and ωB97M-V are such single points on r²SCAN+rVV10's structures, and not those methods' own minima or saddles. RPBE has no dispersion term, so can put a state that dispersion binds, as it does a large adsorbed molecule, far too high.", "search": "Each changed surface was searched with the potential PET-MAD-S 1.6, learned from r²SCAN without spin, with D3(BJ) added, in 432 to 480 relaxations from random starts, short hot dynamics, ligands placed anew and hops of anions. Only forms in which every ligand is whole and bonded to the reacting atom, and no other metal atom has moved by over 1.6 Å, were counted. Those counts include a deeper search, from new starts and with more moves of anions, for the surface with 3 Cl on its Hf atom and 3 F fewer, the surface with 4 Cl on its Hf atom and 4 F fewer and the surface without its Hf atom and 4 F. The vacancy was also searched without the limit on moves, which gained 0.1 eV at most. Molecules' shapes and spins were searched with the learned potential OrbMol-v2. DFT relaxed the lowest one or few of each, and its own lowest is given. A lower form may exist.", "crystal": "The bulk crystal is HfF₄ in the space group C2/c, relaxed in r²SCAN+rVV10, with a 3×3×4 mesh of k-points."}, "known_errors": ["This sort missed our check against the temperatures at which chlorosilanes and TiCl₄ begin to etch fluoride powders, which tests only an order. Over 17 cases, the energy of an atom's whole removal from one flat face in r²SCAN+rVV10 put 28 of 38 like pairs (74%) in the measured order, where the mark was 75% and chance gives 50%. Those cases rest on seven slabs, and no other ligand or sort of surface was tested.", "A search with twice the effort and another seed led DFT to a form of one of the changed surfaces over 0.1 eV lower in 11 of 46 repeated cases (by up to 1.33 eV). Those repeats were made without any deeper search. On halides, slabs with 1.5 to 2.1 times the atoms changed 12 cases' energies by 0.076 eV on average (2.1% of their mean size), and by at most 0.22. VASP, on the same structures and where it found the same total moments, changed 26 cases' energies by 0.035 eV on average (1.3% of their mean size), and by at most 0.18. A finer k-mesh changed 24 cases' energies by 0.007 eV on average (0.2% of their mean size), and by at most 0.08.", "With two or more ligands on the atom, one search alone can miss a far lower form. ", "Molecules and crystals passed our check of the changes between like cases, against measured or tabulated enthalpies, which include the vibrations that these energies lack. r²SCAN+rVV10's mean errors, with their shares of the enthalpies' mean size, were 0.17 eV (5%) for 19 sublimations of halides, 0.10 eV (9%) for 13 gaseous dimers and adducts, 0.31 eV (33%) for 9 gas reactions that each exchange two to four F for Cl (half of it from InF₃ alone) and 0.33 eV (35%) for 4 reactions that form gaseous acetylacetonates. In the first two groups its values mostly lie above the enthalpies. On r²SCAN+rVV10's structures the four shares were 4, 8, 50 and 52% in HSE06-D3(BJ); 11, 10, 39 and 46% in rev-vdW-DF2; 43, 42, 41 and 53% in RPBE; 4, 5, 35 and 24% in ωB97M-V.", "Energies are electronic ones, extrapolated to no smearing, with no zero-point, thermal or entropy terms and no spin–orbit coupling. They hold for this slab and coverage, and the slab's size wasn't varied for this case.", "These are differences between minima. No barrier was calculated, nor any decomposition of the ligands, and each gas is the one written molecule, though some would condense or form larger ones."], "values": [{"quantity": "energy to take up the last ligand from its acid", "definition": "[the surface with 3 Cl on its Hf atom and 3 F fewer] + HCl → [the surface with 4 Cl on its Hf atom and 4 F fewer] + HF", "eV": {"r²SCAN+rVV10": 0.86, "HSE06-D3(BJ)": 0.74, "rev-vdW-DF2": 0.77, "RPBE": 0.94, "ωB97M-V": 0.76}, "agreement": "The 4 methods with dispersion agree on the sign, and span 0.12 eV, or 14% of r²SCAN+rVV10's value. RPBE, without dispersion, has the same sign as r²SCAN+rVV10."}, {"quantity": "energy for the atom to leave with its ligands", "definition": "[the surface with 4 Cl on its Hf atom and 4 F fewer] → [the surface without its Hf atom and 4 F] + HfCl₄", "eV": {"r²SCAN+rVV10": 1.89, "HSE06-D3(BJ)": 1.89, "rev-vdW-DF2": 1.43, "RPBE": -0.17, "ωB97M-V": 1.97}, "agreement": "The 4 methods with dispersion agree on the sign, and span 0.54 eV, or 29% of r²SCAN+rVV10's value. RPBE, without dispersion, has the opposite sign to r²SCAN+rVV10."}, {"quantity": "energy for the atom to leave as its plain halide", "definition": "[the starting surface] → [the surface without its Hf atom and 4 F] + HfF₄", "eV": {"r²SCAN+rVV10": 2.96, "HSE06-D3(BJ)": 2.79, "rev-vdW-DF2": 2.35, "RPBE": 1.16, "ωB97M-V": 2.95}, "agreement": "The 4 methods with dispersion agree on the sign, and span 0.61 eV, or 21% of r²SCAN+rVV10's value. RPBE, without dispersion, has the same sign as r²SCAN+rVV10."}, {"quantity": "energy of the whole removal from this site", "definition": "[the starting surface] + 4 HCl → [the surface without its Hf atom and 4 F] + HfCl₄ + 4 HF", "eV": {"r²SCAN+rVV10": 3.72, "HSE06-D3(BJ)": 3.29, "rev-vdW-DF2": 3.18, "RPBE": 2.06, "ωB97M-V": 3.7}, "agreement": "The 4 methods with dispersion agree on the sign, and span 0.54 eV, or 15% of r²SCAN+rVV10's value. RPBE, without dispersion, has the same sign as r²SCAN+rVV10."}, {"quantity": "energy of the whole removal from the bulk crystal", "definition": "[one Hf atom's share of the bulk crystal] + 4 HCl → HfCl₄ + 4 HF", "eV": {"r²SCAN+rVV10": 3.49, "HSE06-D3(BJ)": 2.87, "rev-vdW-DF2": 2.81, "RPBE": 1.38, "ωB97M-V": 3.53}, "agreement": "The 4 methods with dispersion agree on the sign, and span 0.72 eV, or 21% of r²SCAN+rVV10's value. RPBE, without dispersion, has the same sign as r²SCAN+rVV10."}, {"quantity": "energy to take up the last ligand from another reagent", "definition": "[the surface with 3 Cl on its Hf atom and 3 F fewer] + SiCl₄ → [the surface with 4 Cl on its Hf atom and 4 F fewer] + SiFCl₃", "eV": {"r²SCAN+rVV10": 0.32, "HSE06-D3(BJ)": 0.31, "rev-vdW-DF2": 0.29, "RPBE": 0.48, "ωB97M-V": 0.24}, "agreement": "The 4 methods with dispersion agree on the sign, and span 0.08 eV, or 25% of r²SCAN+rVV10's value. RPBE, without dispersion, has the same sign as r²SCAN+rVV10."}, {"quantity": "energy of the whole removal from this site by that reagent", "definition": "[the starting surface] + 4 SiCl₄ → [the surface without its Hf atom and 4 F] + HfCl₄ + 4 SiFCl₃", "eV": {"r²SCAN+rVV10": 1.55, "HSE06-D3(BJ)": 1.55, "rev-vdW-DF2": 1.27, "RPBE": 0.21, "ωB97M-V": 1.62}, "agreement": "The 4 methods with dispersion agree on the sign, and span 0.35 eV, or 23% of r²SCAN+rVV10's value. RPBE, without dispersion, has the same sign as r²SCAN+rVV10."}], "notes": ["In the search for the surface with 3 Cl on its Hf atom and 3 F fewer, the learned potential met a form 0.33 eV below its own lowest, in which a ligand was no longer bonded to the reacting atom, and which DFT didn't calculate. That form was passed over, so the state may be metastable.", "In the search for the surface with 4 Cl on its Hf atom and 4 F fewer, the learned potential met a form 0.71 eV below its own lowest, in which a ligand was no longer bonded to the reacting atom, and which DFT didn't calculate. That form was passed over, so the state may be metastable.", "With 4 Cl, 1 of the surface's own F has gone to a new site, and that state's energy includes this, on which the methods can differ much."], "states": {"about": "All of these are r²SCAN+rVV10's, unless a key names another method. An atom's number is its place in the cell, and a bonded neighbour is any atom within about 1.3 times the sum of the covalent radii. A slab's gap and edges are those of the whole thin slab at its k-points, surface states and underside included, so they aren't the material's own. Where a molecule has no bound empty level, its LUMO is a state of its box. The dipole is the whole cell's, and is positive where its positive end is on top. Numbers differ from state to state. Positions are those of the reacting atom, its ligands and their bonded neighbours, or of the atoms around a vacancy, with the vacuum along +z.", "each": [{"state": "the starting surface", "formula": "Hf₃₉F₁₅₆", "bonded_neighbours_Å": {"Hf13": "F174 1.88, F175 1.88, F153 2.07, F76 2.08, F77 2.09, F82 2.13"}, "bonds_that_tie_it_to_the_surface_Å": {"Hf13": [2.07, 2.08, 2.09, 2.13]}, "bader_charges_e": {"Hf13": 2.89}, "gap_eV": {"r²SCAN+rVV10": 6.02, "HSE06-D3(BJ)": 7.61}, "band_edges_from_the_vacuum_eV": {"r²SCAN+rVV10": {"highest_filled": -10.51, "lowest_empty": -4.49}, "HSE06-D3(BJ)": {"highest_filled": -11.7, "lowest_empty": -4.09}}, "dipole_e_Å": -0.11, "positions_Å": "Hf13 6.33 10.29 19.48; F76 5.63 12.05 18.63; F77 7.32 10.35 17.64; F82 4.81 9.64 18.13; F153 6.89 8.31 19.21; F174 7.81 11.00 20.38; F175 5.08 10.06 20.86"}, {"state": "the surface with 3 Cl on its Hf atom and 3 F fewer", "formula": "Hf₃₉Cl₃F₁₅₃", "other_starts_relaxed_by_dft_lie_higher_by_eV": [0.16, 0.27], "bonded_neighbours_Å": {"Hf13": "F76 2.04, F77 2.11, F82 2.14, Cl194 2.31, Cl193 2.31, Cl195 2.47"}, "bonds_that_tie_it_to_the_surface_Å": {"Hf13": [2.04, 2.11, 2.14]}, "ligands'_bonds_to_metal_atoms_Å": ["Cl: Cl193–Hf13 2.31", "Cl: Cl194–Hf13 2.31", "Cl: Cl195–Hf13 2.47, Cl195–Hf36 2.63"], "rise_from_its_starting_place_Å": 0.08, "bader_charges_e": {"Hf13": 2.65, "Cl193": -0.59, "Cl194": -0.58, "Cl195": -0.64, "sum over the ligands": -1.81}, "gap_eV": {"r²SCAN+rVV10": 4.33, "HSE06-D3(BJ)": 5.38}, "dipole_e_Å": -0.08}, {"state": "the surface with 4 Cl on its Hf atom and 4 F fewer", "formula": "Hf₃₉Cl₄F₁₅₂", "other_starts_relaxed_by_dft_lie_higher_by_eV": [0.16, 0.16, 0.19], "bonded_neighbours_Å": {"Hf13": "F152 2.12, F76 2.15, Cl192 2.32, Cl194 2.32, Cl193 2.33, Cl195 2.75"}, "bonds_that_tie_it_to_the_surface_Å": {"Hf13": [2.12, 2.15]}, "ligands'_bonds_to_metal_atoms_Å": ["Cl: Cl192–Hf13 2.32", "Cl: Cl193–Hf13 2.33", "Cl: Cl194–Hf13 2.32", "Cl: Cl195–Hf13 2.75, Cl195–Hf21 2.52"], "rise_from_its_starting_place_Å": 0.38, "bader_charges_e": {"Hf13": 2.56, "Cl192": -0.6, "Cl193": -0.6, "Cl194": -0.6, "Cl195": -0.66, "sum over the ligands": -2.45}, "gap_eV": {"r²SCAN+rVV10": 3.68, "HSE06-D3(BJ)": 4.71}, "band_edges_from_the_vacuum_eV": {"r²SCAN+rVV10": {"highest_filled": -8.39, "lowest_empty": -4.71}, "HSE06-D3(BJ)": {"highest_filled": -9.01, "lowest_empty": -4.31}}, "dipole_e_Å": -0.29, "positions_Å": "Hf13 7.57 10.21 19.86; Hf21 10.83 8.46 17.12; F76 7.33 10.65 17.76; F152 7.34 8.36 18.85; Cl192 8.29 9.10 21.76; Cl193 5.27 10.13 20.23; Cl194 8.18 12.41 20.28; Cl195 10.19 9.95 19.06"}, {"state": "HCl", "formula": "HCl", "bonded_neighbours_Å": {"H1": "Cl2 1.28"}, "bader_charges_e": {"H1": 0.29, "Cl2": -0.29}}, {"state": "HF", "formula": "HF", "bonded_neighbours_Å": {"H1": "F2 0.92"}, "bader_charges_e": {"H1": 0.72, "F2": -0.72}}, {"state": "the surface without its Hf atom and 4 F", "formula": "Hf₃₈F₁₅₂", "other_starts_relaxed_by_dft_lie_higher_by_eV": [0.0, 0.03, 0.03, 0.12], "bonded_neighbours_Å": {"F170": "Hf32 2.03, Hf9 2.42", "F75": "Hf35 2.17, Hf11 2.18", "Hf9": "8 F at 1.87 to 2.57", "Hf35": "F174 1.87, F149 2.04, F161 2.04, F155 2.13, F139 2.15, F75 2.17, F152 2.21", "Hf32": "F170 2.03, F152 2.04, F79 2.04, F80 2.07, F73 2.10, F154 2.11, F142 2.14", "F149": "Hf35 2.04, Hf20 2.21", "Hf20": "8 F at 1.90 to 2.27"}, "gap_eV": {"r²SCAN+rVV10": 6.05, "HSE06-D3(BJ)": 7.62}, "dipole_e_Å": 0.03, "positions_Å": "Hf9 4.80 12.93 17.19; Hf20 10.87 8.55 17.15; Hf32 4.08 8.89 16.50; Hf35 7.25 6.85 17.81; F75 7.18 8.93 17.17; F149 9.14 7.55 18.10; F170 4.79 10.53 17.47"}, {"state": "HfCl₄", "formula": "HfCl₄", "bonded_neighbours_Å": {"Hf1": "Cl5 2.30, Cl4 2.30, Cl2 2.30, Cl3 2.30"}, "bader_charges_e": {"Hf1": 2.39, "Cl2": -0.6, "Cl3": -0.6, "Cl4": -0.6, "Cl5": -0.6}, "homo_lumo_gap_eV": {"r²SCAN+rVV10": 5.88, "HSE06-D3(BJ)": 6.82}, "positions_Å": "Hf1 7.74 7.34 7.63; Cl2 6.15 6.39 6.27; Cl3 7.35 9.60 7.80; Cl4 7.63 6.39 9.72; Cl5 9.83 6.98 6.74"}, {"state": "HfF₄", "formula": "HfF₄", "bonded_neighbours_Å": {"Hf1": "F5 1.89, F2 1.89, F4 1.89, F3 1.89"}, "bader_charges_e": {"Hf1": 2.78, "F5": -0.69}}, {"state": "SiCl₄", "formula": "SiCl₄", "bonded_neighbours_Å": {"Si1": "Cl3 2.02, Cl2 2.02, Cl5 2.02, Cl4 2.02"}, "bader_charges_e": {"Si1": 3.03, "Cl5": -0.76}}, {"state": "SiFCl₃", "formula": "SiCl₃F", "bonded_neighbours_Å": {"Si1": "F2 1.57, Cl3 2.01, Cl4 2.01, Cl5 2.01"}, "bader_charges_e": {"Si1": 3.14, "F2": -0.86, "Cl5": -0.76}}]}, "run_times": ["r²SCAN+rVV10 relaxation in our DFT code, with the learned potential PET-MAD choosing the steps, 18 runs (190 to 195 atoms): 94 to 1,067 s each on 16 vCPUs (AMD EPYC, Intel Xeon).", "r²SCAN+rVV10 single point in our DFT code, with a search for lower electronic states, 18 runs (190 to 195 atoms): 252 to 946 s each on 16 vCPUs (AMD EPYC, Intel Xeon, Intel Xeon 6975P-C).", "search for low forms with the learned potential PET-MAD and D3(BJ), 12 runs (190 to 195 atoms): 2,137 to 8,924 s each on 16 vCPUs (AMD EPYC, Intel Xeon).", "rev-vdW-DF2 single point in our DFT code, with a search for lower electronic states, 5 runs (190 to 195 atoms): 109 to 309 s each on 16 vCPUs (AMD EPYC, AMD EPYC 9755, Intel Xeon).", "RPBE single point in our DFT code, with a search for lower electronic states, 5 runs (190 to 195 atoms): 140 to 566 s each on 16 vCPUs (AMD EPYC 9755, Intel Xeon).", "HSE06-D3(BJ) single point in our DFT code, with a search for lower electronic states (195 atoms): 31 s on one H200.", "ωB97M-V single point in our DFT code, with a search for lower electronic states (195 atoms): 111 s on one H200.", "HSE06-D3(BJ) single point in our DFT code, with a search for lower electronic states, 4 runs (190 to 195 atoms): 33 to 36 s each on one H100.", "ωB97M-V single point in our DFT code, with a search for lower electronic states, 4 runs (190 to 195 atoms): 108 to 155 s each on one H100.", "search for a molecule's low forms with the learned potential OrbMol-v2, 6 runs (2 to 5 atoms): 9 to 18 s each on 8 vCPUs (AMD EPYC, Intel Xeon).", "r²SCAN+rVV10 relaxation of a molecule in our DFT code, with the learned potential OrbMol-v2 choosing the steps, 6 runs (2 to 5 atoms): 12 to 21 s each on 16 vCPUs (AMD EPYC).", "r²SCAN+rVV10 single point of a molecule in our DFT code, with a search for lower electronic states, 6 runs (2 to 5 atoms): 31 to 57 s each on 8 vCPUs (AMD EPYC).", "rev-vdW-DF2 single point of a molecule in our DFT code, with a search for lower electronic states, 6 runs (2 to 5 atoms): 18 to 26 s each on 8 vCPUs (AMD EPYC).", "RPBE single point of a molecule in our DFT code, with a search for lower electronic states, 6 runs (2 to 5 atoms): 9 to 12 s each on 8 vCPUs (AMD EPYC).", "HSE06-D3(BJ) single point of a molecule in our DFT code, with a search for lower electronic states, 4 runs (2 to 5 atoms): 17 to 28 s each on 8 vCPUs (AMD EPYC).", "ωB97M-V single point of a molecule in our DFT code, with a search for lower electronic states, 4 runs (2 to 5 atoms): 60 to 99 s each on 8 vCPUs (AMD EPYC).", "HSE06-D3(BJ) single point of a molecule in our DFT code, with a search for lower electronic states (5 atoms): 12 s on one H100.", "ωB97M-V single point of a molecule in our DFT code, with a search for lower electronic states (5 atoms): 16 s on one H200.", "HSE06-D3(BJ) single point of a molecule in our DFT code, with a search for lower electronic states (5 atoms): 11 s on one H200.", "ωB97M-V single point of a molecule in our DFT code, with a search for lower electronic states (5 atoms): 17 s on one H100.", "r²SCAN+rVV10 single point of the bulk crystal in our DFT code, with a search for lower electronic states (30 atoms): 32 s on 16 vCPUs (AMD EPYC).", "rev-vdW-DF2 single point of the bulk crystal in our DFT code, with a search for lower electronic states (30 atoms): 13 s on 16 vCPUs (AMD EPYC).", "RPBE single point of the bulk crystal in our DFT code, with a search for lower electronic states (30 atoms): 12 s on 16 vCPUs (AMD EPYC).", "HSE06-D3(BJ) single point of the bulk crystal in our DFT code, with a search for lower electronic states (30 atoms): 26 s on one H200.", "ωB97M-V single point of the bulk crystal in our DFT code, with a search for lower electronic states (30 atoms): 43 s on one H200."]}